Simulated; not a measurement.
{"material": "amorphous Si₉₂Al₈ oxide", "family": "silicate glasses and oxynitrides", "design": {"base": "Si", "second": "Al", "second_percent": 8, "third": null, "third_percent": 0, "fourth": null, "fourth_percent": 0, "nitrogen": 0}, "nominal_atomic_percent": {"Al": 2.7, "O": 66.22, "Si": 31.08}, "method": "One cell of this glass, which learned potentials quenched from the melt and DFT then relaxed. One cell's values scatter about the glass's. Springs kept the hot anions from pairing. So fast a quench leaves more disorder than a real glass has, and the composition may really crystallise or unmix. VASP then calculated the cells in r²SCAN+rVV10 at one k-point, without spin. A cell counts as relaxed if no force is over 0.15 eV/Å. A learned potential proposes how the ions follow a strain or a field, and directions in which it slides are pinned. That can leave one cell's modulus a fifth too high. The moduli are Voigt's averages, an upper bound. Neighbours are counted within 1.32 times the cation's usual distance to its three nearest anions, and their means are over the cations. The mean bond length averages each kind of bond's median. The formation energy is from the elements' crystals and molecules, whose runs had their own cutoff and k-meshes, with no correction. The electrons' responses are plain r²SCAN's. The spectrum is of independent electrons on a finer mesh, with the empty bands raised by HSE06's shift. Tauc's line is fitted where α is 30,000 to 200,000 per cm, and no gap is given where it ends well below the cells' lowest transitions. The index is at 633 nm, from ε∞ in a finite field, with that spectrum's dispersion.", "check_against_measurements": {"summary": "Against measurements on dense films and bulk glasses of oxides and oxynitrides, this method's mean error, and its root-mean-square error in a change, were: density 1% low and 5% (45 cases); Young's modulus 18% low and 21% (29 cases); index 1% high and 3% (34 cases); dielectric constant κ 3% low and 37% (76 cases); Tauc gap 13% low and 23% (31 cases, and 1 with no value). Over amorphous materials of all sorts, they were 1% high and 2% for 50 bond lengths, and 1% high and 13% for 53 coordination numbers. No formation energy or thermal conductivity was compared.", "properties": {"density": {"bar": "met", "least_change_taken_as_resolved": "12%"}, "Young's modulus": {"bar": "missed, with an error in a change of 21% (23% among films), against a bar of 11% and 64% for predicting no change", "least_change_taken_as_resolved": "26%"}, "refractive index": {"bar": "missed, with an error in a change of 4.1% among films, against a bar of 3.5% and 19% for predicting no change", "least_change_taken_as_resolved": "7%"}, "dielectric constant κ": {"bar": "missed, with an error in a change of 37% (45% among films), against a bar of 15% and 90% for predicting no change", "least_change_taken_as_resolved": "45%"}, "Tauc gap": {"bar": "missed, with an error in a change of 23%, against a bar of 9% and 39% for predicting no change", "least_change_taken_as_resolved": "26%"}, "mean bond length": {"bar": "missed, with an error in a change of 2.7% among films, against a bar of 2% and 22% for predicting no change", "least_change_taken_as_resolved": "4%"}, "mean coordination number": {"bar": "missed, with an error in a change of 13% (15% among films), against a bar of 10% and 69% for predicting no change", "least_change_taken_as_resolved": "17%"}}}, "atoms_in_the_cell": {"Al": 2, "O": 65, "Si": 31}, "density_g_per_cm3": 2.274, "youngs_modulus_gpa": 77.411, "mean_coordination": 4.0, "mean_bond_length_angstrom": 1.625, "formation_energy_ev_per_atom": -2.978, "static_dielectric_constant": 3.939, "refractive_index": 1.477, "tauc_gap_ev": 7.627, "bulk_modulus_gpa": 43.506, "shear_modulus_gpa": 32.162, "electronic_dielectric_constant": 2.158, "hse06_gap_between_levels_at_gamma_ev": 6.47, "failures": [], "structure_from_the_learned_potential": {"cubic_cell_side_angstrom": 11.292, "positions_angstrom": {"Al": [[8.618, 8.491, 3.575], [8.145, 1.279, 7.0]], "O": [[10.709, 7.494, 0.727], [8.171, 1.494, 8.722], [0.796, 0.094, 0.247], [3.487, 10.657, 0.773], [10.079, 0.318, 4.431], [5.339, 9.098, 11.048], [6.008, 10.385, 1.884], [5.202, 10.989, 4.166], [9.898, 0.104, 1.882], [4.867, 7.286, 9.167], [1.043, 2.091, 4.394], [0.408, 3.849, 8.137], [5.748, 0.429, 11.031], [0.817, 7.987, 4.366], [2.485, 5.92, 9.19], [8.493, 7.777, 10.652], [0.164, 10.913, 8.968], [0.991, 1.532, 7.28], [9.221, 4.872, 6.932], [8.348, 7.086, 7.904], [10.645, 7.065, 6.41], [10.556, 4.124, 4.851], [2.888, 4.81, 4.934], [2.791, 8.125, 7.821], [7.809, 3.934, 5.044], [10.096, 2.433, 2.973], [3.959, 5.89, 7.083], [2.855, 3.447, 7.076], [10.046, 9.916, 11.089], [1.736, 0.368, 2.527], [9.529, 3.621, 9.757], [5.866, 2.937, 3.786], [0.067, 10.502, 6.406], [1.471, 8.661, 1.833], [8.684, 10.938, 6.612], [1.943, 6.648, 0.326], [3.047, 4.297, 11.137], [8.683, 8.774, 1.867], [3.229, 9.057, 3.736], [0.532, 4.694, 10.599], [9.777, 1.296, 10.834], [2.51, 6.554, 3.037], [9.852, 8.895, 8.781], [5.352, 2.479, 1.381], [7.406, 2.529, 10.98], [9.791, 9.141, 4.928], [7.003, 8.985, 8.978], [4.596, 9.857, 8.668], [9.545, 7.023, 3.911], [1.12, 4.232, 3.002], [7.742, 0.645, 3.246], [7.25, 9.407, 4.018], [5.247, 3.991, 6.018], [10.469, 6.0, 8.866], [2.387, 10.707, 7.685], [2.758, 1.814, 0.51], [4.183, 9.556, 6.107], [2.716, 0.073, 4.914], [0.915, 8.733, 10.357], [6.704, 1.796, 6.151], [3.518, 1.998, 3.35], [4.787, 2.642, 10.175], [3.855, 4.373, 2.562], [2.255, 2.437, 9.375], [9.418, 2.3, 6.371]], "Si": [[10.826, 4.485, 9.342], [9.392, 8.394, 0.537], [8.391, 8.192, 9.067], [9.691, 6.277, 7.469], [3.542, 6.785, 8.336], [0.902, 11.261, 7.544], [5.886, 2.035, 11.213], [0.048, 3.226, 3.77], [3.232, 2.786, 10.599], [8.696, 2.236, 10.008], [5.113, 10.484, 0.563], [6.417, 3.115, 5.294], [1.994, 5.385, 10.63], [10.998, 9.57, 9.676], [4.658, 2.967, 2.752], [1.648, 2.844, 7.934], [2.23, 0.377, 0.998], [2.566, 4.969, 3.362], [9.917, 10.624, 5.682], [3.759, 4.515, 6.263], [5.473, 8.775, 9.475], [2.241, 1.174, 3.837], [0.972, 7.898, 0.494], [2.029, 8.072, 3.269], [10.485, 0.19, 0.419], [9.251, 3.757, 5.771], [3.868, 10.232, 4.686], [3.48, 9.564, 7.548], [6.596, 10.711, 3.358], [9.365, 0.96, 3.157], [10.627, 7.666, 4.916]]}}, "structure_relaxed_by_dft": {"cubic_cell_side_angstrom": 11.278, "positions_angstrom": {"Al": [[8.61, 8.472, 3.575], [8.132, 1.269, 6.995]], "O": [[10.697, 7.479, 0.718], [8.16, 1.485, 8.713], [0.797, 0.076, 0.247], [3.487, 10.634, 0.776], [10.075, 0.317, 4.426], [5.34, 9.072, 11.045], [5.999, 10.376, 1.897], [5.202, 10.987, 4.178], [9.886, 0.1, 1.882], [4.852, 7.281, 9.143], [1.048, 2.105, 4.392], [0.405, 3.861, 8.125], [5.75, 0.412, 11.011], [0.823, 7.984, 4.364], [2.476, 5.908, 9.179], [8.478, 7.775, 10.629], [0.163, 10.909, 8.958], [0.975, 1.538, 7.261], [9.215, 4.866, 6.931], [8.337, 7.081, 7.889], [10.644, 7.062, 6.415], [10.548, 4.126, 4.846], [2.869, 4.795, 4.92], [2.77, 8.123, 7.814], [7.801, 3.933, 5.039], [10.092, 2.435, 2.964], [3.938, 5.886, 7.06], [2.848, 3.436, 7.061], [10.037, 9.897, 11.078], [1.73, 0.366, 2.528], [9.518, 3.613, 9.748], [5.871, 2.929, 3.768], [0.073, 10.479, 6.398], [1.464, 8.663, 1.83], [8.676, 10.919, 6.608], [1.947, 6.639, 0.331], [3.055, 4.289, 11.129], [8.679, 8.763, 1.87], [3.23, 9.064, 3.724], [0.535, 4.676, 10.602], [9.765, 1.284, 10.816], [2.516, 6.557, 3.033], [9.835, 8.898, 8.762], [5.338, 2.456, 1.37], [7.397, 2.525, 10.968], [9.785, 9.127, 4.921], [6.986, 8.985, 8.956], [4.578, 9.856, 8.677], [9.534, 7.004, 3.917], [1.119, 4.239, 2.977], [7.736, 0.653, 3.251], [7.252, 9.399, 4.026], [5.231, 3.978, 5.996], [10.456, 6.0, 8.872], [2.383, 10.707, 7.674], [2.748, 1.809, 0.512], [4.177, 9.539, 6.107], [2.713, 0.082, 4.922], [0.92, 8.724, 10.34], [6.698, 1.787, 6.135], [3.52, 1.988, 3.343], [4.777, 2.621, 10.148], [3.857, 4.368, 2.554], [2.24, 2.436, 9.363], [9.404, 2.293, 6.362]], "Si": [[10.813, 4.482, 9.342], [9.377, 8.378, 0.535], [8.374, 8.193, 9.045], [9.685, 6.272, 7.469], [3.524, 6.778, 8.317], [0.898, 11.254, 7.533], [5.878, 2.019, 11.188], [0.053, 3.235, 3.757], [3.224, 2.776, 10.586], [8.686, 2.229, 9.999], [5.114, 10.46, 0.569], [6.408, 3.107, 5.28], [1.996, 5.374, 10.623], [10.987, 9.561, 9.659], [4.657, 2.958, 2.74], [1.637, 2.844, 7.921], [2.229, 0.365, 0.997], [2.566, 4.97, 3.346], [9.909, 10.607, 5.675], [3.744, 4.507, 6.246], [5.461, 8.765, 9.467], [2.237, 1.174, 3.836], [0.974, 7.89, 0.492], [2.031, 8.076, 3.264], [10.473, 0.181, 0.42], [9.244, 3.754, 5.768], [3.868, 10.228, 4.69], [3.471, 9.561, 7.547], [6.593, 10.703, 3.367], [9.358, 0.963, 3.155], [10.621, 7.655, 4.917]]}}, "run_times": ["melt and quench on the learned potential PET-MAD-S 1.6 (with VASP's single points, to correct its pressure), 6 runs (98 to 101 atoms): 4,566 to 6,691 s each on 4 vCPUs (AMD EPYC).", "r²SCAN+rVV10 relaxation in VASP, 6 runs (98 to 101 atoms): 237 to 413 s each on 16 vCPUs (AMD EPYC, Intel Xeon).", "r²SCAN response to a field in VASP, 4 runs (98 to 101 atoms): 972 to 2,317 s each on 16 vCPUs (AMD EPYC).", "r²SCAN response to a field in VASP (again, by damped steps, as the Born charges had missed their sum rule), 4 runs (98 to 101 atoms): 1,485 to 3,186 s each on 16 vCPUs (AMD EPYC).", "r²SCAN+rVV10 force constants in VASP, 4 runs (98 to 101 atoms): 339 to 681 s each on 16 vCPUs (AMD EPYC, Intel Xeon).", "r²SCAN+rVV10 elastic constants in VASP, 6 runs (98 to 101 atoms): 630 to 1,342 s each on 16 vCPUs (AMD EPYC, Intel Xeon).", "HSE06 levels in VASP, 4 runs (98 to 101 atoms): 115 to 207 s each on 16 vCPUs (AMD EPYC).", "r²SCAN optical spectrum in VASP, 4 runs (98 to 101 atoms): 418 to 1,076 s each on 16 vCPUs (AMD EPYC)."]}